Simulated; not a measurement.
{"material": "amorphous Si₅₂Al₃₄La₁₄ oxynitride with 10% N", "family": "silicate glasses and oxynitrides", "design": {"base": "Si", "second": "La", "second_percent": 14, "third": "Al", "third_percent": 34, "fourth": null, "fourth_percent": 0, "nitrogen": 10}, "nominal_atomic_percent": {"Al": 12.7, "La": 5.23, "N": 6.26, "O": 56.37, "Si": 19.43}, "method": "One cell of this glass, which learned potentials quenched from the melt and DFT then relaxed. One cell's values scatter about the glass's. Springs kept the hot anions from pairing. So fast a quench leaves more disorder than a real glass has, and the composition may really crystallise or unmix. VASP then calculated the cells in r²SCAN+rVV10 at one k-point, without spin. A cell counts as relaxed if no force is over 0.15 eV/Å. A learned potential proposes how the ions follow a strain or a field, and directions in which it slides are pinned. That can leave one cell's modulus a fifth too high. The moduli are Voigt's averages, an upper bound. Neighbours are counted within 1.32 times the cation's usual distance to its three nearest anions, and their means are over the cations. The mean bond length averages each kind of bond's median. The formation energy is from the elements' crystals and molecules, whose runs had their own cutoff and k-meshes, with no correction. The electrons' responses are plain r²SCAN's. The spectrum is of independent electrons on a finer mesh, with the empty bands raised by HSE06's shift. Tauc's line is fitted where α is 30,000 to 200,000 per cm, and no gap is given where it ends well below the cells' lowest transitions. The index is at 633 nm, from ε∞ in a finite field, with that spectrum's dispersion.", "check_against_measurements": {"summary": "Against measurements on dense films and bulk glasses of oxides and oxynitrides, this method's mean error, and its root-mean-square error in a change, were: density 1% low and 5% (45 cases); Young's modulus 18% low and 21% (29 cases); index 1% high and 3% (34 cases); dielectric constant κ 3% low and 37% (76 cases); Tauc gap 13% low and 23% (31 cases, and 1 with no value). Over amorphous materials of all sorts, they were 1% high and 2% for 50 bond lengths, and 1% high and 13% for 53 coordination numbers. No formation energy or thermal conductivity was compared.", "properties": {"density": {"bar": "met", "least_change_taken_as_resolved": "12%"}, "Young's modulus": {"bar": "missed, with an error in a change of 21% (23% among films), against a bar of 11% and 64% for predicting no change", "least_change_taken_as_resolved": "26%"}, "refractive index": {"bar": "missed, with an error in a change of 4.1% among films, against a bar of 3.5% and 19% for predicting no change", "least_change_taken_as_resolved": "7%"}, "dielectric constant κ": {"bar": "missed, with an error in a change of 37% (45% among films), against a bar of 15% and 90% for predicting no change", "least_change_taken_as_resolved": "57%"}, "Tauc gap": {"bar": "missed, with an error in a change of 23%, against a bar of 9% and 39% for predicting no change", "least_change_taken_as_resolved": "26%"}, "mean bond length": {"bar": "missed, with an error in a change of 2.7% among films, against a bar of 2% and 22% for predicting no change", "least_change_taken_as_resolved": "4%"}, "mean coordination number": {"bar": "missed, with an error in a change of 13% (15% among films), against a bar of 10% and 69% for predicting no change", "least_change_taken_as_resolved": "17%"}}}, "atoms_in_the_cell": {"Al": 13, "La": 5, "N": 6, "O": 56, "Si": 19}, "density_g_per_cm3": 3.194, "youngs_modulus_gpa": 78.431, "mean_coordination": 4.432, "mean_bond_length_angstrom": 1.889, "formation_energy_ev_per_atom": -2.937, "bulk_modulus_gpa": 63.575, "shear_modulus_gpa": 30.297, "failures": [], "structure_from_the_learned_potential": {"cubic_cell_side_angstrom": 11.007, "positions_angstrom": {"Al": [[3.133, 9.855, 6.557], [8.021, 3.33, 7.071], [10.036, 5.989, 10.557], [1.335, 8.041, 6.688], [6.219, 9.165, 9.342], [1.588, 5.62, 8.529], [2.641, 9.657, 3.755], [7.672, 1.863, 10.645], [7.53, 7.71, 1.276], [2.628, 1.798, 0.033], [3.759, 7.491, 4.694], [5.043, 2.861, 6.227], [3.193, 8.157, 9.357]], "La": [[10.688, 2.968, 9.353], [3.713, 5.215, 0.405], [5.892, 1.881, 2.508], [10.626, 4.777, 5.844], [2.033, 2.799, 3.138]], "N": [[9.674, 3.639, 7.585], [2.297, 8.58, 5.181], [4.426, 8.882, 3.621], [8.111, 2.372, 2.812], [7.821, 9.673, 8.659], [6.28, 3.462, 7.495]], "O": [[9.273, 2.009, 0.298], [6.717, 0.654, 0.478], [9.122, 6.526, 5.77], [3.741, 2.222, 7.154], [4.302, 3.961, 5.094], [1.815, 3.951, 7.962], [7.196, 8.44, 10.68], [4.766, 10.37, 6.276], [9.75, 0.259, 2.154], [10.681, 2.939, 2.192], [10.783, 10.759, 5.14], [7.992, 1.489, 8.974], [4.642, 7.621, 6.132], [0.296, 5.283, 9.63], [8.215, 3.428, 5.344], [8.746, 4.798, 10.228], [5.144, 10.483, 9.66], [9.546, 7.59, 10.033], [1.176, 6.352, 7.003], [9.336, 10.136, 10.796], [0.851, 4.799, 3.424], [1.985, 0.154, 6.531], [9.618, 0.188, 7.392], [4.314, 3.81, 2.483], [6.545, 10.434, 4.259], [1.827, 0.476, 0.839], [6.282, 8.481, 2.229], [5.018, 8.017, 8.759], [7.282, 5.984, 1.073], [0.326, 9.353, 1.215], [6.972, 7.799, 4.628], [2.192, 1.85, 9.354], [6.86, 3.311, 0.318], [2.27, 3.357, 0.747], [4.097, 3.739, 9.258], [10.498, 5.581, 1.2], [0.88, 2.253, 5.099], [8.665, 9.192, 5.904], [2.099, 0.309, 3.92], [7.026, 7.329, 7.184], [6.493, 4.37, 3.614], [2.648, 9.187, 2.033], [2.768, 6.454, 9.556], [4.866, 5.664, 7.686], [9.228, 4.788, 3.404], [4.263, 7.461, 0.877], [8.913, 8.614, 1.871], [7.1, 0.5, 6.75], [5.559, 1.628, 5.036], [6.07, 5.205, 9.886], [2.61, 8.718, 7.804], [2.448, 9.251, 10.473], [4.767, 10.229, 1.282], [10.923, 8.892, 7.085], [4.351, 1.537, 0.305], [4.229, 6.132, 3.687]], "Si": [[10.571, 4.631, 2.462], [8.667, 8.927, 9.94], [4.869, 4.669, 3.779], [5.432, 7.132, 7.389], [6.147, 8.908, 3.815], [7.31, 4.841, 10.938], [5.448, 4.435, 8.56], [5.202, 0.186, 0.065], [4.418, 8.721, 1.86], [9.445, 1.85, 1.915], [1.136, 0.67, 5.274], [8.022, 3.749, 3.798], [9.804, 9.843, 1.335], [1.787, 9.866, 0.773], [10.028, 9.973, 6.357], [8.111, 0.184, 7.996], [8.046, 7.672, 5.893], [5.981, 0.169, 5.637], [2.951, 2.868, 8.351]]}}, "structure_relaxed_by_dft": {"cubic_cell_side_angstrom": 10.998, "positions_angstrom": {"Al": [[3.113, 9.869, 6.56], [8.023, 3.3, 7.078], [10.029, 5.98, 10.527], [1.334, 8.03, 6.684], [6.212, 9.144, 9.347], [1.591, 5.611, 8.511], [2.635, 9.653, 3.752], [7.666, 1.873, 10.623], [7.526, 7.698, 1.287], [2.626, 1.805, 0.033], [3.745, 7.496, 4.704], [5.041, 2.854, 6.219], [3.193, 8.157, 9.351]], "La": [[10.677, 2.941, 9.354], [3.708, 5.223, 0.394], [5.897, 1.896, 2.492], [10.632, 4.735, 5.846], [2.023, 2.799, 3.13]], "N": [[9.684, 3.6, 7.587], [2.284, 8.587, 5.181], [4.419, 8.884, 3.622], [8.109, 2.379, 2.817], [7.812, 9.66, 8.656], [6.28, 3.44, 7.496]], "O": [[9.266, 2.014, 0.291], [6.723, 0.662, 0.472], [9.117, 6.489, 5.772], [3.738, 2.206, 7.142], [4.296, 3.967, 5.103], [1.815, 3.949, 7.932], [7.197, 8.424, 10.68], [4.746, 10.372, 6.271], [9.766, 0.272, 2.151], [10.67, 2.953, 2.181], [10.769, 10.737, 5.119], [7.986, 1.491, 8.955], [4.637, 7.629, 6.135], [0.305, 5.268, 9.613], [8.222, 3.432, 5.354], [8.733, 4.798, 10.21], [5.141, 10.469, 9.653], [9.55, 7.584, 10.013], [1.177, 6.338, 6.984], [9.337, 10.13, 10.788], [0.859, 4.802, 3.414], [1.956, 0.171, 6.539], [9.604, 0.177, 7.373], [4.311, 3.803, 2.496], [6.543, 10.403, 4.27], [1.827, 0.492, 0.854], [6.269, 8.461, 2.232], [5.01, 7.999, 8.761], [7.266, 5.976, 1.079], [0.333, 9.342, 1.224], [6.971, 7.761, 4.618], [2.176, 1.856, 9.35], [6.851, 3.31, 0.317], [2.27, 3.358, 0.757], [4.086, 3.73, 9.247], [10.47, 5.585, 1.19], [0.847, 2.259, 5.086], [8.661, 9.161, 5.887], [2.105, 0.322, 3.924], [7.02, 7.313, 7.18], [6.494, 4.381, 3.62], [2.658, 9.194, 2.032], [2.764, 6.455, 9.534], [4.857, 5.648, 7.671], [9.222, 4.795, 3.406], [4.26, 7.472, 0.856], [8.896, 8.621, 1.88], [7.088, 0.503, 6.741], [5.551, 1.627, 5.013], [6.069, 5.203, 9.866], [2.606, 8.719, 7.799], [2.446, 9.258, 10.461], [4.78, 10.234, 1.293], [10.917, 8.885, 7.089], [4.348, 1.541, 0.299], [4.237, 6.145, 3.693]], "Si": [[10.559, 4.642, 2.457], [8.665, 8.92, 9.929], [4.867, 4.675, 3.787], [5.423, 7.12, 7.387], [6.14, 8.879, 3.822], [7.299, 4.842, 10.926], [5.444, 4.42, 8.548], [5.205, 0.189, 0.065], [4.424, 8.72, 1.861], [9.436, 1.858, 1.912], [1.119, 0.674, 5.267], [8.02, 3.753, 3.806], [9.802, 9.841, 1.341], [1.788, 9.867, 0.778], [10.018, 9.954, 6.342], [8.1, 0.175, 7.984], [8.042, 7.639, 5.888], [5.969, 0.169, 5.628], [2.944, 2.862, 8.334]]}}, "run_times": ["melt and quench on the learned potential PET-MAD-S 1.6 (with VASP's single points, to correct its pressure), 6 runs (99 atoms): 4,453 to 6,354 s each on 4 vCPUs (Intel Xeon).", "r²SCAN+rVV10 relaxation in VASP, 6 runs (99 atoms): 245 to 459 s each on 16 vCPUs (AMD EPYC, Intel Xeon).", "r²SCAN response to a field in VASP, 4 runs (99 atoms): 1,631 to 2,828 s each on 16 vCPUs (AMD EPYC, Intel Xeon).", "a step, with no result: 2,841 s on 16 vCPUs (AMD EPYC).", "r²SCAN+rVV10 force constants in VASP, 4 runs (99 atoms): 512 to 738 s each on 16 vCPUs (AMD EPYC, Intel Xeon).", "r²SCAN+rVV10 elastic constants in VASP, 6 runs (99 atoms): 808 to 1,392 s each on 16 vCPUs (AMD EPYC, Intel Xeon).", "HSE06 levels in VASP, 4 runs (99 atoms): 186 to 366 s each on 16 vCPUs (AMD EPYC, Intel Xeon).", "r²SCAN optical spectrum in VASP, 4 runs (99 atoms): 932 to 1,461 s each on 16 vCPUs (AMD EPYC)."]}